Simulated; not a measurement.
{"property": "capture of carriers at a defect's level", "host": "wurtzite ZnO", "formula": "ZnO", "space_group": "P6_3mc", "defect": "Na on a site of Zn next to a vacancy of Zn", "symbol": "Na_Zn–v_Zn", "level": "(-1/-2)", "method": "Every value is calculated by DFT, and not measured, in a plane-wave PAW program. The cell has 140 sites, on r²SCAN's lattice. Each charge's start came from a search of many sites, shapes and spins in r²SCAN and HSE06, on an earlier build. HSE06 relaxed those starts. To find two states that a downhill path joins, one charge's structure is then given the other charge and relaxed. There is no spin–orbit coupling, dispersion term, vibrational entropy or narrowing of the gap by vibrations.", "no_result_in_HSE06": "When the lowest Na_Zn–v_Zn(-1) was given an electron, a carrier stayed spread over the cell as it relaxed. When the lowest Na_Zn–v_Zn(-2) was given a hole, it relaxed to a state 1.45 eV above the lowest Na_Zn–v_Zn(-1). No two localised states with their level in the gap were obtained. So it has no curves, which doesn't show that the real defect lacks this level.", "run_times": ["HSE06 relaxation and search for lower electronic states in the DFT code, 4 runs (139 atoms): 20 to 48 s each on one H100."]}